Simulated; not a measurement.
{"material": "NbGe₂ on diamond(001)", "family": "contacts to diamond", "design": {"semiconductor": "diamond", "face": "(001)", "contact": "NbGe2", "termination": null}, "name": "NbGe₂ on diamond(001)", "semiconductor": "diamond", "semiconductor_face": "(001)", "contact": "NbGe2", "contact_structure": "CrSi₂ type", "contact_space_group": "P6_222", "spin": "none, so any magnetic order is left out", "terminating_element": null, "segregated_element": null, "method": "Periodic cells of alternating semiconductor and contact, each with two interfaces and its own orientation of the contact, which takes the strain. The learned potential PET-MAD chose each cell's endings and arrangement. Our DFT code then relaxed all but the semiconductor's middle in r²SCAN (PAW, 480 eV). A barrier joins r²SCAN's Fermi level to the bulk's HSE06 band edges through the electrostatic potential in that middle, with spin–orbit coupling in the valence edge. It and the interface energy are means of the cell's two interfaces. The interface energy is against the bulk semiconductor and the strained contact, whose strain energy is the learned potential's, at the chemical potentials given, which are in the middle of any range that is left free, and against the pure element for any added atoms. That with no reservoir has each cell at the potentials that favour it least, of those that the two crystals allow. A relaxation has settled once its forces are under 0.12 eV/Å and the next step promises under 0.03 eV, or once they are under 0.35 eV/Å and two steps have gained under 0.03 eV.", "check_against_measurements": {"summary": "This method failed its comparison with measurements on such contacts. Against published hole barriers of 38 contacts on bare or terminated diamond, it was 0.62 eV off (root mean square), and 0.31 eV too high on average. The difference between two contacts or terminations was 0.66 eV off, which ties with the 0.67 eV of predicting none. Compounds and interface energies are unchecked. That comparison came before terminated faces were made to keep their order, and a rerun of most of those cases was no better. The calculated gap is 5.30 eV, against a measured 5.47 (as quoted by Baumann and Nemanich, Journal of Applied Physics 83, 2072, 1998). So these values are this method's, and aren't known to be a real contact's.", "properties": {}}, "notes": ["with one cell, the barrier is that of the arrangement found, and another search could give a different one", "every interface is clean and at 0 K; the search lets the outer 3 to 4 Å of each crystal mix, which for a reactive metal can take up most or all of the contact, as that may be only 11 Å thick", "the search is short and can miss the lowest arrangement, and the barriers have no image lowering or band bending", "the k-mesh is shifted to leave out the zone's centre, so states at a band's very edge aren't sampled; a negative barrier means that the Fermi level lies in the band, and its size is rough", "VASP supplied the band edges' small steps from the k-mesh to the true extrema, and the spin–orbit shift"], "electron_barrier_eV": 4.17, "hole_barrier_eV": 1.12, "hse06_band_gap_eV": 5.3, "interface_energy_J_per_m2": 4.42, "interface_energy_with_no_reservoir_J_per_m2": 4.74, "values_are": "means over the cells", "cells_without_a_result": 0, "barrier_standard_error_eV": 0.14, "barrier_standard_error_is": "from the 0.14 eV by which such a contact's cells usually scatter", "chemical_potentials_against_the_elements_eV": {"C": 0.0, "Nb": -0.49, "Ge": -0.25}, "cells": [{"contact_face": "(10-11)", "contact_strains_percent": [1.1, -6.0], "area_angstrom2": 38.0, "formula": "C120Ge18Nb12", "electron_barrier_eV": 4.17, "hole_barrier_eV": 1.12, "interface_energy_J_per_m2": 4.42, "k_mesh": [6, 4, 1], "largest_force_eV_per_angstrom": 0.258, "relaxation_settled": true, "thickest_mixed_layer_angstrom": 0.0, "contact_atoms": 30, "contact_atoms_over_3.6_angstrom_from_the_semiconductors": 16, "structure_from_the_learned_potential": {"lattice_angstrom": [[-5.035, 0.0, 0.0], [-2.518, -7.553, 0.0], [2.459, 2.62, 31.278]], "species": ["Ge", "Ge", "Ge", "Ge", "Ge", "Nb", "Nb", "Nb", "C", "C", "C", "C", "C", "C", "C", "C", "C", "C", "C", "C", "C", "C", "C", "C", "C", "C", "C", "C", "C", "C", "C", "C", "C", "C", "C", "C", "C", "C", "C", "C", "C", "C", "C", "C", "C", "C", "C", "C", "C", "C", "C", "C", "C", "C", "C", "C", "C", "C", "C", "C", "C", "C", "C", "C", "C", "C", "C", "C", "C", "C", "C", "C", "C", "C", "C", "C", "C", "C", "C", "C", "C", "C", "C", "C", "C", "C", "C", "C", "C", "C", "C", "C", "C", "C", "C", "C", "C", "C", "C", "C", "C", "C", "C", "C", "C", "C", "C", "C", "C", "C", "C", "C", "C", "C", "C", "C", "C", "C", "C", "C", "C", "C", "C", "C", "C", "C", "C", "C", "Nb", "Nb", "Nb", "Ge", "Ge", "Ge", "Ge", "Ge", "Ge", "Nb", "Nb", "Nb", "Ge", "Ge", "Ge", "Ge", "Ge", "Ge", "Nb", "Nb", "Nb", "Ge"], "cartesian_positions_angstrom": [[-1.881, -3.795, -13.673], [-0.896, -1.154, -13.264], [-3.348, -5.959, -13.158], [-4.276, -3.277, -12.578], [-3.475, -0.469, -12.133], [-5.856, -5.422, -11.851], [-1.327, -2.734, -10.956], [-3.618, -7.346, -10.943], [-2.489, -1.263, -9.846], [-5.057, -1.292, -9.834], [-5.074, -4.233, -9.708], [-2.505, -4.222, -9.711], [-2.471, -5.816, -9.724], [-5.043, -5.839, -9.711], [-3.773, -1.266, -9.041], [-3.779, -3.869, -8.936], [-1.254, -1.262, -8.93], [-6.285, -6.197, -8.885], [-3.767, -6.186, -8.886], [-6.31, -3.879, -8.844], [-3.778, -2.543, -8.091], [-6.296, -7.531, -8.081], [-3.772, -7.517, -8.029], [-1.257, -2.555, -8.014], [-3.779, -5.02, -7.909], [-6.301, -5.054, -7.879], [-2.525, -2.535, -7.155], [-5.035, -7.547, -7.156], [-7.548, -7.544, -7.15], [-5.031, -2.531, -7.148], [-5.039, -5.036, -7.052], [-2.524, -5.037, -7.045], [-2.518, -1.264, -6.262], [-5.03, -1.262, -6.254], [-2.524, -3.766, -6.204], [-5.038, -6.307, -6.211], [-2.524, -6.308, -6.205], [-5.024, -3.769, -6.209], [-1.259, -1.256, -5.356], [-3.771, -1.254, -5.355], [-3.782, -6.311, -5.325], [-3.777, -3.766, -5.319], [-1.254, -3.761, -5.332], [-6.296, -6.302, -5.328], [-1.258, -0.004, -4.447], [-3.777, 0.0, -4.447], [-3.776, -2.51, -4.447], [-1.26, -2.514, -4.452], [-3.777, -5.039, -4.443], [-6.293, -5.031, -4.45], [-5.036, -5.036, -3.561], [-5.036, -2.518, -3.561], [-2.518, -5.036, -3.561], [-2.518, -2.518, -3.561], [-2.518, 0.0, -3.561], [0.0, 0.0, -3.561], [-5.036, -3.777, -2.67], [-5.036, -1.259, -2.67], [-2.518, -3.777, -2.67], [-2.518, -1.259, -2.67], [-5.036, -6.294, -2.67], [-2.518, -6.294, -2.67], [-3.777, -6.294, -1.78], [-3.777, -3.777, -1.78], [-6.294, -6.294, -1.78], [-6.294, -3.777, -1.78], [-1.259, -1.259, -1.78], [-3.777, -1.259, -1.78], [-3.777, -5.036, -0.89], [-3.777, -2.518, -0.89], [-6.294, -5.036, -0.89], [-1.259, -2.518, -0.89], [-1.259, 0.0, -0.89], [-3.777, 0.0, -0.89], [-2.518, -7.553, 0.0], [-2.518, -5.036, 0.0], [-5.036, -7.553, 0.0], [-5.036, -5.036, 0.0], [-5.036, -2.518, 0.0], [-2.518, -2.518, 0.0], [-2.518, -6.294, 0.89], [-2.518, -3.777, 0.89], [-5.036, -6.294, 0.89], [-5.036, -3.777, 0.89], [-5.036, -1.259, 0.89], [-2.518, -1.259, 0.89], [-3.777, -1.259, 1.78], [-6.294, -6.294, 1.78], [-1.259, -1.259, 1.78], [-3.777, -6.294, 1.78], [-3.777, -3.777, 1.78], [-1.259, -3.777, 1.78], [-6.294, -7.553, 2.67], [-6.294, -5.036, 2.67], [-3.777, -7.553, 2.67], [-3.777, -5.036, 2.67], [-3.777, -2.518, 2.67], [-1.259, -2.518, 2.67], [-2.518, -2.518, 3.561], [-5.036, -7.553, 3.561], [-5.036, -2.518, 3.561], [-2.518, -7.553, 3.561], [-2.518, -5.036, 3.561], [-5.036, -5.036, 3.561], [-2.517, -3.78, 4.399], [-5.037, -3.776, 4.403], [-5.04, -1.271, 4.483], [-2.511, -1.267, 4.482], [-5.026, -6.281, 4.485], [-2.52, -6.287, 4.479], [-1.261, -3.753, 5.233], [-3.775, -3.788, 5.261], [-3.775, -1.286, 5.356], [-6.295, -6.263, 5.346], [-1.26, -1.276, 5.415], [-3.766, -6.271, 5.428], [-6.305, -4.936, 6.185], [-1.253, -2.606, 6.225], [-3.773, -2.618, 6.228], [-3.772, 0.001, 6.258], [-3.78, -4.941, 6.28], [-3.774, -7.549, 6.371], [-5.051, -2.964, 7.053], [-2.474, -2.991, 7.061], [-5.074, -4.574, 7.051], [-2.501, -4.589, 7.052], [-5.058, -7.529, 7.165], [-5.009, -0.002, 7.173], [-3.645, -1.464, 8.288], [-6.352, -6.091, 8.278], [-5.943, -3.387, 9.172], [-0.99, -0.788, 9.485], [-4.337, -5.538, 9.956], [-3.415, -2.865, 10.508], [-3.48, -0.114, 10.616], [-1.928, -5.03, 11.013], [-0.938, -2.066, 11.772], [-3.424, -7.049, 11.936], [-4.67, -4.167, 12.5], [-3.448, -1.329, 13.031], [-5.972, -6.306, 13.148], [-2.104, -3.481, 13.655], [-0.89, -0.609, 14.313], [-3.406, -5.591, 14.32], [-4.624, -2.718, 14.978], [-5.972, -7.448, 15.491], [-5.966, -4.871, 15.596], [-2.146, -2.031, 16.137], [-3.43, -6.7, 16.7], [-3.449, -4.132, 16.848]]}, "structure_relaxed_in_r2scan": {"lattice_angstrom": [[-5.035, 0.0, 0.0], [-2.518, -7.553, 0.0], [2.352, 2.662, 31.199]], "species": ["Ge", "Ge", "Ge", "Ge", "Ge", "Nb", "Nb", "Nb", "C", "C", "C", "C", "C", "C", "C", "C", "C", "C", "C", "C", "C", "C", "C", "C", "C", "C", "C", "C", "C", "C", "C", "C", "C", "C", "C", "C", "C", "C", "C", "C", "C", "C", "C", "C", "C", "C", "C", "C", "C", "C", "C", "C", "C", "C", "C", "C", "C", "C", "C", "C", "C", "C", "C", "C", "C", "C", "C", "C", "C", "C", "C", "C", "C", "C", "C", "C", "C", "C", "C", "C", "C", "C", "C", "C", "C", "C", "C", "C", "C", "C", "C", "C", "C", "C", "C", "C", "C", "C", "C", "C", "C", "C", "C", "C", "C", "C", "C", "C", "C", "C", "C", "C", "C", "C", "C", "C", "C", "C", "C", "C", "C", "C", "C", "C", "C", "C", "C", "C", "Nb", "Nb", "Nb", "Ge", "Ge", "Ge", "Ge", "Ge", "Ge", "Nb", "Nb", "Nb", "Ge", "Ge", "Ge", "Ge", "Ge", "Ge", "Nb", "Nb", "Nb", "Ge"], "cartesian_positions_angstrom": [[-1.858, -3.919, -13.77], [-0.852, -1.164, -13.224], [-3.208, -6.01, -13.139], [-4.315, -3.304, -12.663], [-3.511, -0.501, -11.958], [-5.689, -5.391, -11.861], [-1.348, -2.764, -11.018], [-3.594, -7.312, -10.913], [-2.485, -1.307, -9.862], [-5.067, -1.344, -9.856], [-5.076, -4.209, -9.716], [-2.507, -4.21, -9.724], [-2.487, -5.822, -9.714], [-5.035, -5.835, -9.712], [-3.775, -1.282, -9.048], [-3.781, -3.858, -8.941], [-1.26, -1.264, -8.929], [-6.286, -6.203, -8.894], [-3.768, -6.179, -8.866], [-6.302, -3.87, -8.843], [-3.778, -2.545, -8.096], [-6.297, -7.542, -8.097], [-3.774, -7.528, -8.039], [-1.262, -2.548, -8.022], [-3.774, -5.013, -7.91], [-6.298, -5.044, -7.889], [-2.528, -2.525, -7.156], [-5.039, -7.544, -7.162], [-7.548, -7.544, -7.156], [-5.032, -2.531, -7.154], [-5.035, -5.036, -7.058], [-2.52, -5.03, -7.048], [-2.525, -1.256, -6.264], [-5.032, -1.262, -6.265], [-2.517, -3.76, -6.21], [-5.038, -6.306, -6.215], [-2.516, -6.304, -6.214], [-5.034, -3.77, -6.214], [-1.26, -1.252, -5.361], [-3.779, -1.26, -5.358], [-3.777, -6.304, -5.334], [-3.777, -3.765, -5.334], [-1.257, -3.76, -5.328], [-6.294, -6.305, -5.332], [-1.259, 0.002, -4.452], [-3.777, -0.004, -4.452], [-3.776, -2.517, -4.45], [-1.259, -2.508, -4.453], [-3.777, -5.031, -4.448], [-6.294, -5.035, -4.449], [-5.036, -5.036, -3.561], [-5.036, -2.518, -3.561], [-2.518, -5.036, -3.561], [-2.518, -2.518, -3.561], [-2.518, 0.0, -3.561], [0.0, 0.0, -3.561], [-5.036, -3.777, -2.67], [-5.036, -1.259, -2.67], [-2.518, -3.777, -2.67], [-2.518, -1.259, -2.67], [-5.036, -6.294, -2.67], [-2.518, -6.294, -2.67], [-3.777, -6.294, -1.78], [-3.777, -3.777, -1.78], [-6.294, -6.294, -1.78], [-6.294, -3.777, -1.78], [-1.259, -1.259, -1.78], [-3.777, -1.259, -1.78], [-3.777, -5.036, -0.89], [-3.777, -2.518, -0.89], [-6.294, -5.036, -0.89], [-1.259, -2.518, -0.89], [-1.259, 0.0, -0.89], [-3.777, 0.0, -0.89], [-2.518, -7.553, 0.0], [-2.518, -5.036, 0.0], [-5.036, -7.553, 0.0], [-5.036, -5.036, 0.0], [-5.036, -2.518, 0.0], [-2.518, -2.518, 0.0], [-2.518, -6.294, 0.89], [-2.518, -3.777, 0.89], [-5.036, -6.294, 0.89], [-5.036, -3.777, 0.89], [-5.036, -1.259, 0.89], [-2.518, -1.259, 0.89], [-3.777, -1.259, 1.78], [-6.294, -6.294, 1.78], [-1.259, -1.259, 1.78], [-3.777, -6.294, 1.78], [-3.777, -3.777, 1.78], [-1.259, -3.777, 1.78], [-6.294, -7.553, 2.67], [-6.294, -5.036, 2.67], [-3.777, -7.553, 2.67], [-3.777, -5.036, 2.67], [-3.777, -2.518, 2.67], [-1.259, -2.518, 2.67], [-2.518, -2.518, 3.561], [-5.036, -7.553, 3.561], [-5.036, -2.518, 3.561], [-2.518, -7.553, 3.561], [-2.518, -5.036, 3.561], [-5.036, -5.036, 3.561], [-2.518, -3.778, 4.4], [-5.033, -3.779, 4.401], [-5.04, -1.267, 4.486], [-2.512, -1.268, 4.484], [-5.029, -6.286, 4.478], [-2.522, -6.285, 4.479], [-1.258, -3.766, 5.229], [-3.775, -3.796, 5.259], [-3.776, -1.284, 5.366], [-6.293, -6.268, 5.345], [-1.262, -1.277, 5.426], [-3.774, -6.275, 5.426], [-6.297, -4.942, 6.172], [-1.255, -2.614, 6.233], [-3.77, -2.631, 6.21], [-3.775, 0.004, 6.249], [-3.778, -4.958, 6.277], [-3.776, -7.544, 6.376], [-5.041, -2.981, 7.054], [-2.488, -2.996, 7.062], [-5.072, -4.612, 7.048], [-2.497, -4.604, 7.059], [-5.07, -7.466, 7.183], [-4.996, 0.046, 7.183], [-3.64, -1.503, 8.26], [-6.356, -6.062, 8.312], [-5.892, -3.4, 9.178], [-1.017, -0.759, 9.35], [-4.457, -5.504, 10.061], [-3.368, -2.836, 10.492], [-3.534, -0.106, 10.559], [-1.985, -4.934, 11.085], [-0.972, -2.027, 11.685], [-3.447, -7.016, 11.903], [-4.651, -4.136, 12.448], [-3.455, -1.291, 12.976], [-6.007, -6.26, 13.127], [-2.093, -3.428, 13.634], [-0.905, -0.596, 14.265], [-3.406, -5.571, 14.301], [-4.611, -2.74, 14.917], [-5.998, -7.459, 15.431], [-5.972, -4.871, 15.584], [-2.134, -2.032, 16.128], [-3.467, -6.72, 16.685], [-3.479, -4.152, 16.857]]}}], "notes_on_the_results": {"notes": ["the search could add or remove atoms at the chemical potentials given, as if from a reservoir, and the interface energy includes what that gained; had the two crystals been their only source, with pure elements left over, the same cells would give 4.74 J/m², or less if those elements reacted in turn"]}, "run_times": ["structure search with the learned potential PET-MAD (150 atoms): 1,262 s on 16 vCPUs (Intel Xeon).", "r²SCAN relaxation in our DFT code (150 atoms): 416 s on 16 vCPUs (AMD EPYC).", "r²SCAN single point in our DFT code (150 atoms): 275 s on 16 vCPUs (AMD EPYC)."]}